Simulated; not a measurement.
{"formula": "KSr2IrH8", "space_group": "P-3m1", "property": "spin–orbit splittings at the band edges", "method": {"name": "r²SCAN with spin–orbit coupling", "program": "dft", "known_error": "In our tests on 11 semiconductors with no atom heavier than tellurium, r²SCAN's split-off energies were typically 5% under the measured ones (in Carrier and Wei, arXiv:cond-mat/0403409), while its gaps are usually too narrow, and its spin splittings have had only one test against measurement (Sakano et al., arXiv:1205.3005)."}, "notes": ["The bands, and so the gap, were made self-consistent with spin–orbit coupling, with no atom moved.", "The crystal has an inversion, which with time reversal keeps every level twofold, so no band's spins are split.", "Coordinates of k are in the reciprocal axes of the conventional cell.", "The remaining notes are on the crystal's structure and ground state.", "The gap in r²SCAN is typically 20 to 30% too narrow, by our tests."], "structure": {"cell": {"a": 5.097, "c": 7.1}, "sites": [["K", "1a", 0, 0, 0], ["Sr", "2d", "1/3", "2/3", 0.2959], ["Ir", "1b", 0, 0, 0.5], ["H", "2d", "1/3", "2/3", 0.9538], ["H", "6i", 0.1551, 0.8449, 0.6338]], "relaxed_in": "r²SCAN", "starting_structure": "a calculated one from the Alexandria database"}, "values": {"r²SCAN_gap_without_the_coupling_eV": 2.3, "r²SCAN_gap_with_the_coupling_eV": 2.32, "valence_top_at": "Γ", "conduction_bottom_at": "near k = (0, 0.44, 0.4)", "valence_spin_splitting_meV": 0, "valence_spin_splitting_coefficient_α_eV_Å": 0, "conduction_spin_splitting_meV": 0, "conduction_spin_splitting_coefficient_α_eV_Å": 0}, "ground_state": {"method": "r²SCAN", "program": "dft", "energy_above_hull_meV_per_atom": 79, "magnetic_order": "none"}, "notes_on_the_results": {"notes": ["Without the coupling, neither edge is a threefold level that lies clear of the other bands, so no split-off energy is given."]}, "run_times": {"this_property": ["r²SCAN+SOC single point with band energies (12 atoms, 72 k-points, with a search for the band edges over many further k-points): 7 s on 16 vCPUs (Intel Xeon)."]}}